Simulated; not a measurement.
{"formula": "LiRaBiSe3", "space_group": "P2_1/m", "property": "relaxed structure and formation energy", "method": {"name": "r²SCAN+rVV10", "program": "dft", "known_error": "On compounds with a large volume per atom in our tests, it missed measured formation enthalpies by 0.06 eV per atom and volumes by 1.7% on average."}, "notes": ["A learned potential took the relaxation's first steps, and DFT finished it. No distortion of lower symmetry was looked for, except any that an order of spins or orbitals brings, so the crystal may be unstable against one.", "The values with spin–orbit coupling rest on a further run, with no atom moved. All the others leave it out. In our tests on four compounds of Pb, formation energies lay 0.12 eV per atom below measured enthalpies on average without the coupling, and 0.03 below with it.", "The hull is built from a list of measured and predicted phases of these elements, in the same method. Most of those were relaxed by a learned potential and then loosely by DFT, which in a few left the potential's cell as it was.", "Without spin–orbit coupling, which lowers free atoms of Tl, Pb, Bi and Po, the cohesive energy is too high.", "A label such as Se1 counts that element's sites, in the structure's order.", "Our list of phases has no other structure of this formula, so none was compared.", "Nearly all the compounds of Ra from which the hull is built are copies of like elements' compounds, so a missing competing phase is likelier than usual.", "Radium has no stable isotope, so this crystal is radioactive.", "Without spin–orbit coupling, the gap in r²SCAN+rVV10 of a compound of Pb, Bi or Po can be far wider than the real one, as it is in PbTe and Bi₂Te₃.", "With spin–orbit coupling a gap in r²SCAN+rVV10 is usually too narrow, so it needn't be nearer the real one than the gap without."], "structure": {"cell": {"a": 8.962, "b": 4.34, "c": 9.427, "beta": 105.87}, "sites": [["Li", "2e", 0.0886, 0.25, 0.095], ["Ra", "2e", 0.2009, 0.25, 0.7495], ["Bi", "2e", 0.6747, 0.25, 0.6556], ["Se", "2e", 0.1088, 0.25, 0.3719], ["Se", "2e", 0.546, 0.25, 0.3294], ["Se", "2e", 0.7957, 0.25, 0.9737]], "relaxed_in": "r²SCAN+rVV10", "before_relaxation": {"source": "a guess, made by putting other elements into another crystal's structure, with its cell estimated from like compounds, by learned potentials and a fit to DFT's volumes", "space_group": "P2_1/m", "cell": {"a": 9.134, "b": 4.389, "c": 9.413, "beta": 104.96}, "sites": [["Li", "2e", 0.0889, 0.25, 0.097], ["Ra", "2e", 0.1925, 0.25, 0.7489], ["Bi", "2e", 0.6712, 0.25, 0.6539], ["Se", "2e", 0.1186, 0.25, 0.3751], ["Se", "2e", 0.5429, 0.25, 0.3316], ["Se", "2e", 0.8046, 0.25, 0.9725]]}}, "values": {"formation_energy_eV_per_atom": -1.308, "energy_above_hull_meV_per_atom": 0, "cohesive_energy_eV_per_atom": 3.63, "band_gap_eV": 1.69, "gap_is_direct": true, "least_direct_gap_eV": 1.69, "density_g_per_cm3": 6.39, "volume_Å3_per_atom": 29.39, "magnetic_order": "none", "formation_energy_with_spin_orbit_eV_per_atom": -1.256, "band_gap_with_spin_orbit_eV": 1.18, "least_direct_gap_with_spin_orbit_eV": 1.18, "dimensions_of_bonding": 3, "is_polar": false, "nearest_neighbours_Å": {"Li–Se": 2.56, "Bi–Se": 2.9, "Ra–Se": 3.37}, "neighbours": {"Li": "4 Se (3 at 2.56 and 1 at 2.57 Å) [LiSe₄ tetrahedron, angles 103 to 116°]", "Ra": "7 Se at 3.37 to 3.46 Å", "Bi": "6 Se (1 at 2.90 and 5 at 2.97 Å) [BiSe₆ octahedron, angles 86 to 94°]", "Se1": "1 Li at 2.57 Å, 2 Bi at 2.97 Å and 3 Ra (1 at 3.43 and 2 at 3.46 Å)", "Se2": "3 Bi at 2.97 Å and 2 Ra at 3.37 Å", "Se3": "3 Li at 2.56 Å, 1 Bi at 2.90 Å and 2 Ra at 3.39 Å"}, "shortest_distances_of_other_pairs_Å": {"Li–Li": 2.98, "Li–Bi": 3.47, "Li–Ra": 3.66}, "lowest_mixture_of_other_formulas": [{"formula": "LiBiSe2", "space_group": "R-3m", "share_of_atoms": 0.667, "formation_energy_eV_per_atom": -0.828, "structure_is_by_analogy": true}, {"formula": "RaSe", "space_group": "Fm-3m", "share_of_atoms": 0.333, "formation_energy_eV_per_atom": -2.251, "structure_is_by_analogy": true}], "energy_above_that_mixture_meV_per_atom": -5}, "notes_on_the_results": {"notes": ["Through its 4 Se, Li shares edges with 2 Li, 3 Ra and 2 Bi, and corners with 2 Li (Li–Se–Li 116°), 3 Ra and 1 Bi. Through its 7 Se, Ra shares faces with 2 Ra, edges with 3 Li, 2 Ra and 4 Bi, and corners with 3 Li and 6 Bi. Through its 6 Se, Bi shares edges with 2 Li, 4 Ra and 4 Bi, and corners with 1 Li and 6 Ra.", "The formation energy is relative to bcc Li, bcc Ra, rhombohedral Bi and trigonal Se.", "The relaxed crystal is itself among the listed phases, one built by analogy with a form of LiBaBiSe₃.", "No moments survive from a start with parallel spins.", "The band gap is direct, at the zone-boundary point k = (0.5, 0, 0). Here k is in the reciprocal axes of the conventional cell."]}, "run_times": {"relaxation_and_ground_state": ["The learned potential PET-MAD, first guess at the structure, which DFT may not use (12 atoms): 11 s on 4 vCPUs (Intel Xeon).", "r²SCAN+rVV10 single point, 2 runs (12 atoms): 37 s (24 k-points) and 98 s (30 k-points, spin-polarised) on 4 vCPUs (Intel Xeon).", "r²SCAN+rVV10 single point (12 atoms, 120 k-points): 18 s on 16 vCPUs (Intel Xeon).", "r²SCAN+rVV10 relaxation (12 atoms, 30 k-points, 7 steps): 96 s on 16 vCPUs (Intel Xeon).", "r²SCAN+rVV10 single point with band energies (12 atoms, 24 k-points, bands at 85 k-points): 17 s on 16 vCPUs (Intel Xeon).", "r²SCAN+rVV10 single point with band energies (12 atoms, 24 k-points, bands at 24 k-points): 59 s on 4 vCPUs (Intel Xeon).", "r²SCAN+rVV10+SOC single point with band energies, 2 runs (12 atoms, 24 k-points): 73 s (bands at 13 k-points) and 17 min (with a search for the band edges over many further k-points) on 16 vCPUs (Intel Xeon).", "Together these used 5.8 vCPU-hours."]}}